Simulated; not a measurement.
{"material": "amorphous Si₀.₈Ta₀.₂O₂.₁ on InAs", "family": "amorphous insulators on silicon, germanium and other cubic channels", "design": {"channel": "InAs", "host": "Si", "guest": "Ta", "share": 0.2, "nitrogen": 0}, "what": "one periodic stack of amorphous Si₀.₈Ta₀.₂O₂.₁ and InAs(001), with two interfaces", "formula": "In48Ta10As40O117Si40", "method": "A stack is periodic, with two abrupt interfaces on InAs(001), and has no native oxide, interlayer, hydrogen or fixed charge. Both of the channel's faces end in In. The insulator has just enough extra anions to take the electrons of the faces' cut bonds. The insulator was melted and quenched between the faces by the learned potential PET-MAD, with every mass set to 25 u, under restraints that keep the channel whole, its back bonds free of anions, the anions apart and the film unpolarised. Then r²SCAN relaxed it for up to about eight steps at one k-point, with the channel's inner planes held, and lined up the two sides by the potentials at their atoms. The insulator's edges are medians over 6 cells of the glass alone, which PET-MAD quenched and r²SCAN relaxed. They are from PBE0 with 1/ε∞ of exact exchange, in one snapshot of PET-MAD's zero-point and 300 K vibrations. The channel's edges are HSE06's at r²SCAN's lattice, with the valence edge raised as spin–orbit coupling raises r²SCAN's. The code is our DFT code, but for the channel's lattice and spin–orbit shift and the glass's ε∞, which are VASP's.", "check_against_measurements": {"summary": "This method failed its check, against internal photoemission from one group on 12 channels and photoemission from seven groups on silicon. Between channels, a change in the insulator's conduction edge over the channel's valence edge was 0.68 eV off (root mean square), where 0.5 was allowed and predicting no change gives 0.70. A change of insulator was 0.69 eV off for electrons, against 0.64, and 0.87 for holes, against 0.92. Without silica, both were about twice as far off as predicting no change. Against internal photoemission, the conduction edges of insulators other than silica lay 0.5 eV too low on silicon, on average, and 0.5 eV too high on germanium. Barriers for holes were 0.7 eV too high on average, and Al₂O₃'s and HfO₂'s on silicon 0.9 to 2.3 eV too high. Nine of the alloy channels weren't compared, SiGe among them. The channel's gap, which the barrier for electrons subtracts, is unchecked, as are the density, the permittivity and the bonds.", "properties": {}}, "caveats": ["The potential feels no long-range field, and it sets where the ions near the interface end up, and so the interface's dipole. Melting eight pairs again in r²SCAN moved their mean barriers by up to 0.7 eV, and the standard errors leave that out.", "A stack has a gap if r²SCAN gives it over 0.3 eV at its one k-point. The others are averaged in, and the mean is unsound if they are the majority.", "By our own rule, a cell is partly crystallised if its cations' strongest Bragg peak is over half a perfect crystal's. Glassy ones have 0.15 to 0.4 of it, and some lie between.", "The hybrid's gaps of these glasses can miss those of real films by about 2 eV either way. Silica's is 9.9 eV against a measured 8.9 (Afanas'ev and Stesmans, 2000)."], "this_stack": {"electron_barrier_ev": 3.919, "hole_barrier_ev": 4.091, "r2scan_gap_at_one_k_point_ev": 1.24}, "mean_of_all_stacks": {"electron_barrier_ev": 4.225, "hole_barrier_ev": 3.783, "percent_with_a_gap": 100.0}, "partly_crystallised": false, "strongest_bragg_peak_of_the_cations": 0.18, "mean_atom_of_the_channel_faces": {"bonds_to_insulator_anions": 2.25, "bonds_to_insulator_cations": 0.188, "bonds_along_the_face": 0.0, "share_with_under_four_bonds": 0.062}, "largest_force_left_ev_angstrom": 0.073, "quench_ps": 13.8, "structure_from_learned_potential": {"lattice_angstrom": [[12.219, 0.0, 0.0], [0.0, 12.219, 0.0], [0.0, 0.0, 33.533]], "sites_fractional": [["In", 0.9702, 0.9863, 0.4456], ["In", 0.2358, 0.3285, 0.4797], ["In", 0.0243, 0.5162, 0.4468], ["In", 0.2068, 0.7581, 0.4595], ["In", 0.5027, 0.0328, 0.4461], ["In", 0.7811, 0.2846, 0.4535], ["In", 0.5401, 0.5363, 0.4524], ["In", 0.7757, 0.7627, 0.448], ["As", 0.1527, 0.3836, 0.4073], ["As", 0.3546, 0.1521, 0.4141], ["As", 0.1231, 0.8822, 0.4042], ["As", 0.3722, 0.6422, 0.4188], ["As", 0.6318, 0.3822, 0.4083], ["As", 0.8723, 0.1389, 0.4066], ["As", 0.6226, 0.8812, 0.4111], ["As", 0.8816, 0.6249, 0.4033], ["In", 0.0121, 0.259, 0.365], ["In", 0.2599, 0.011, 0.3647], ["In", 0.0046, 0.7531, 0.3611], ["In", 0.2665, 0.5144, 0.364], ["In", 0.4977, 0.249, 0.3656], ["In", 0.7498, 0.0034, 0.364], ["In", 0.4974, 0.7551, 0.3659], ["In", 0.7525, 0.5008, 0.3614], ["As", 0.125, 0.125, 0.3188], ["As", 0.375, 0.375, 0.3188], ["As", 0.125, 0.625, 0.3188], ["As", 0.375, 0.875, 0.3188], ["As", 0.625, 0.125, 0.3188], ["As", 0.875, 0.375, 0.3188], ["As", 0.625, 0.625, 0.3188], ["As", 0.875, 0.875, 0.3188], ["In", 0.0, 0.0, 0.2733], ["In", 0.25, 0.25, 0.2733], ["In", 0.0, 0.5, 0.2733], ["In", 0.25, 0.75, 0.2733], ["In", 0.5, 0.0, 0.2733], ["In", 0.75, 0.25, 0.2733], ["In", 0.5, 0.5, 0.2733], ["In", 0.75, 0.75, 0.2733], ["As", 0.125, 0.375, 0.2277], ["As", 0.375, 0.125, 0.2277], ["As", 0.125, 0.875, 0.2277], ["As", 0.375, 0.625, 0.2277], ["As", 0.625, 0.375, 0.2277], ["As", 0.875, 0.125, 0.2277], ["As", 0.625, 0.875, 0.2277], ["As", 0.875, 0.625, 0.2277], ["In", 0.0, 0.25, 0.1822], ["In", 0.25, 0.0, 0.1822], ["In", 0.0, 0.75, 0.1822], ["In", 0.25, 0.5, 0.1822], ["In", 0.5, 0.25, 0.1822], ["In", 0.75, 0.0, 0.1822], ["In", 0.5, 0.75, 0.1822], ["In", 0.75, 0.5, 0.1822], ["As", 0.125, 0.125, 0.1366], ["As", 0.375, 0.375, 0.1366], ["As", 0.125, 0.625, 0.1366], ["As", 0.375, 0.875, 0.1366], ["As", 0.625, 0.125, 0.1366], ["As", 0.875, 0.375, 0.1366], ["As", 0.625, 0.625, 0.1366], ["As", 0.875, 0.875, 0.1366], ["In", 0.0023, 0.9971, 0.0957], ["In", 0.2539, 0.248, 0.0879], ["In", 0.0044, 0.4944, 0.0918], ["In", 0.2583, 0.7425, 0.0913], ["In", 0.4898, 0.0075, 0.0898], ["In", 0.7548, 0.2468, 0.0957], ["In", 0.5034, 0.4951, 0.091], ["In", 0.7445, 0.7572, 0.0949], ["As", 0.1209, 0.3719, 0.0426], ["As", 0.3671, 0.1181, 0.0366], ["As", 0.1369, 0.8861, 0.0524], ["As", 0.3658, 0.607, 0.0435], ["As", 0.6499, 0.3794, 0.0511], ["As", 0.877, 0.1198, 0.0543], ["As", 0.6215, 0.8746, 0.049], ["As", 0.8747, 0.6339, 0.0528], ["In", 0.0171, 0.2112, 0.0054], ["In", 0.2022, 0.9884, 0.9875], ["In", 0.003, 0.7623, 0.0145], ["In", 0.21, 0.5168, 0.994], ["In", 0.5088, 0.2632, 0.0099], ["In", 0.7313, 0.0229, 0.0096], ["In", 0.5195, 0.7187, 0.0089], ["In", 0.7804, 0.509, 0.002], ["O", 0.0314, 0.0952, 0.6473], ["O", 0.4217, 0.7074, 0.9171], ["O", 0.4049, 0.2742, 0.754], ["O", 0.659, 0.2882, 0.6572], ["O", 0.6749, 0.632, 0.4774], ["O", 0.9496, 0.1919, 0.7781], ["Si", 0.1826, 0.0776, 0.7588], ["Si", 0.9267, 0.319, 0.7912], ["Si", 0.9695, 0.0272, 0.8551], ["Si", 0.6547, 0.7321, 0.5908], ["O", 0.7051, 0.6589, 0.5559], ["O", 0.5472, 0.4046, 0.7104], ["O", 0.9465, 0.3412, 0.5439], ["Si", 0.5179, 0.1483, 0.5429], ["Si", 0.3295, 0.9832, 0.8736], ["O", 0.7533, 0.1299, 0.7644], ["Si", 0.9372, 0.4957, 0.9155], ["O", 0.9031, 0.9155, 0.6274], ["O", 0.9824, 0.4797, 0.6957], ["Si", 0.3313, 0.6201, 0.7519], ["Si", 0.5801, 0.9625, 0.594], ["O", 0.1635, 0.6486, 0.6049], ["Ta", 0.1627, 0.1767, 0.6651], ["O", 0.1329, 0.9563, 0.7622], ["Ta", 0.1457, 0.8018, 0.753], ["O", 0.5806, 0.4877, 0.6414], ["O", 0.7185, 0.8363, 0.8402], ["Si", 0.0327, 0.62, 0.604], ["O", 0.5474, 0.1125, 0.7394], ["O", 0.2047, 0.6555, 0.7468], ["O", 0.6104, 0.3223, 0.7825], ["O", 0.1147, 0.1184, 0.9721], ["O", 0.8302, 0.3316, 0.8241], ["Si", 0.3551, 0.7835, 0.6937], ["O", 0.3488, 0.49, 0.7513], ["Si", 0.8822, 0.8534, 0.734], ["Si", 0.5671, 0.4793, 0.9588], ["O", 0.2834, 0.7402, 0.6565], ["O", 0.541, 0.2776, 0.5486], ["O", 0.9962, 0.6123, 0.9147], ["O", 0.3855, 0.6722, 0.7925], ["O", 0.0216, 0.4967, 0.6216], ["Si", 0.2432, 0.5287, 0.8979], ["O", 0.1414, 0.7689, 0.8075], ["Ta", 0.101, 0.9335, 0.5351], ["O", 0.2102, 0.8427, 0.5109], ["Ta", 0.4015, 0.1558, 0.7191], ["O", 0.9535, 0.8179, 0.955], ["O", 0.931, 0.3687, 0.4671], ["O", 0.9296, 0.9762, 0.8965], ["O", 0.0745, 0.7986, 0.8808], ["O", 0.3988, 0.1266, 0.5626], ["Si", 0.6324, 0.0834, 0.7726], ["Si", 0.783, 0.3777, 0.8654], ["O", 0.6571, 0.0176, 0.8787], ["O", 0.0722, 0.0186, 0.4925], ["O", 0.166, 0.4966, 0.8601], ["O", 0.561, 0.8424, 0.8958], ["O", 0.2493, 0.0885, 0.8761], ["O", 0.2134, 0.1942, 0.6078], ["Si", 0.8757, 0.9118, 0.9339], ["Si", 0.7495, 0.6014, 0.5164], ["O", 0.3052, 0.2297, 0.6847], ["O", 0.7835, 0.2674, 0.8947], ["O", 0.9996, 0.79, 0.7366], ["O", 0.552, 0.5409, 0.7815], ["O", 0.536, 0.2017, 0.8808], ["O", 0.4026, 0.6751, 0.7156], ["O", 0.2296, 0.4577, 0.9381], ["O", 0.1864, 0.5354, 0.6694], ["O", 0.9589, 0.7064, 0.6306], ["Si", 0.6347, 0.4139, 0.6756], ["Ta", 0.7916, 0.2527, 0.6323], ["O", 0.8396, 0.1154, 0.6169], ["O", 0.9947, 0.6133, 0.5582], ["Si", 0.8746, 0.408, 0.7045], ["O", 0.8623, 0.6661, 0.503], ["O", 0.6215, 0.9602, 0.6409], ["O", 0.5286, 0.6473, 0.8505], ["O", 0.0062, 0.02, 0.5726], ["O", 0.438, 0.3775, 0.822], ["O", 0.4659, 0.0869, 0.6717], ["O", 0.3578, 0.3614, 0.5173], ["O", 0.4443, 0.0157, 0.8519], ["O", 0.3683, 0.5624, 0.6288], ["O", 0.6162, 0.578, 0.9878], ["Si", 0.5146, 0.6528, 0.8026], ["Si", 0.4916, 0.5463, 0.6119], ["O", 0.7959, 0.8077, 0.7669], ["Si", 0.6881, 0.8354, 0.7931], ["O", 0.6781, 0.3966, 0.9558], ["Si", 0.8725, 0.0829, 0.7764], ["O", 0.8959, 0.4697, 0.9603], ["O", 0.5521, 0.4532, 0.5031], ["O", 0.3699, 0.9322, 0.9161], ["O", 0.8711, 0.0384, 0.8225], ["Si", 0.1623, 0.1604, 0.8493], ["O", 0.9989, 0.8144, 0.5372], ["O", 0.254, 0.0381, 0.6544], ["O", 0.8307, 0.4874, 0.885], ["O", 0.1795, 0.287, 0.8606], ["O", 0.7544, 0.4575, 0.692], ["O", 0.3662, 0.5274, 0.8804], ["O", 0.7492, 0.7536, 0.6238], ["O", 0.0098, 0.3947, 0.8952], ["O", 0.4561, 0.8642, 0.683], ["Si", 0.9528, 0.0339, 0.6155], ["Ta", 0.0995, 0.7315, 0.9309], ["O", 0.0314, 0.3745, 0.8135], ["O", 0.1087, 0.3271, 0.6636], ["O", 0.6039, 0.074, 0.5707], ["O", 0.8812, 0.3006, 0.6734], ["O", 0.272, 0.8474, 0.7227], ["O", 0.1014, 0.2391, 0.4986], ["O", 0.0665, 0.6664, 0.4818], ["O", 0.5918, 0.7493, 0.7857], ["O", 0.8413, 0.818, 0.69], ["Si", 0.0799, 0.4558, 0.6629], ["O", 0.2172, 0.9743, 0.5719], ["Si", 0.1376, 0.8517, 0.8444], ["O", 0.5511, 0.5354, 0.9164], ["O", 0.7662, 0.8527, 0.9161], ["O", 0.1068, 0.6525, 0.9849], ["Si", 0.6785, 0.8851, 0.8823], ["O", 0.2185, 0.6544, 0.9108], ["O", 0.546, 0.6681, 0.606], ["O", 0.6503, 0.1601, 0.9762], ["O", 0.1804, 0.1386, 0.8021], ["O", 0.3135, 0.0625, 0.7483], ["O", 0.9, 0.9841, 0.7449], ["O", 0.1027, 0.448, 0.4994], ["O", 0.4721, 0.4028, 0.9759], ["Ta", 0.481, 0.4099, 0.7615], ["Si", 0.5546, 0.0836, 0.8605], ["Si", 0.8146, 0.3552, 0.5406], ["O", 0.8579, 0.8886, 0.4704], ["Si", 0.8646, 0.7968, 0.6425], ["O", 0.1756, 0.8519, 0.9534], ["O", 0.1297, 0.1422, 0.7215], ["O", 0.4759, 0.4701, 0.5736], ["Si", 0.4575, 0.8331, 0.9256], ["Si", 0.2526, 0.6197, 0.6396], ["O", 0.5912, 0.1352, 0.8165], ["O", 0.2644, 0.8875, 0.8509], ["Si", 0.4665, 0.6068, 0.8899], ["Ta", 0.5607, 0.3044, 0.8341], ["O", 0.6536, 0.403, 0.8599], ["O", 0.8703, 0.2534, 0.9749], ["Ta", 0.7447, 0.2583, 0.9486], ["O", 0.7596, 0.264, 0.5132], ["O", 0.7799, 0.4772, 0.5264], ["O", 0.4861, 0.8451, 0.9717], ["O", 0.531, 0.1038, 0.4985], ["Ta", 0.2972, 0.0697, 0.6014], ["O", 0.4464, 0.96, 0.61], ["O", 0.6409, 0.9541, 0.781], ["O", 0.8396, 0.0033, 0.9653], ["O", 0.7812, 0.3418, 0.5883], ["Si", 0.0209, 0.3416, 0.5038], ["Si", 0.9862, 0.6928, 0.5197], ["O", 0.8818, 0.3782, 0.7511], ["Si", 0.0931, 0.3872, 0.857], ["O", 0.6165, 0.8508, 0.5725], ["Si", 0.4775, 0.3897, 0.5345], ["Si", 0.4947, 0.9673, 0.6575], ["O", 0.0345, 0.141, 0.8625], ["O", 0.0622, 0.9549, 0.8339]]}, "structure_after_r2scan": {"lattice_angstrom": [[12.219, 0.0, 0.0], [0.0, 12.219, 0.0], [0.0, 0.0, 33.533]], "sites_fractional": [["In", 0.9631, 0.978, 0.4428], ["In", 0.2204, 0.319, 0.4789], ["In", 0.0114, 0.508, 0.4467], ["In", 0.1908, 0.7488, 0.4616], ["In", 0.4933, 0.0253, 0.4453], ["In", 0.7688, 0.2769, 0.4534], ["In", 0.5241, 0.5248, 0.4513], ["In", 0.7642, 0.7529, 0.4471], ["As", 0.1452, 0.38, 0.4071], ["As", 0.3474, 0.1475, 0.414], ["As", 0.1203, 0.8751, 0.4042], ["As", 0.3624, 0.6393, 0.4192], ["As", 0.6229, 0.3754, 0.4078], ["As", 0.8661, 0.1351, 0.4065], ["As", 0.6155, 0.8773, 0.4109], ["As", 0.8734, 0.6184, 0.4026], ["In", 0.0066, 0.2546, 0.3652], ["In", 0.2557, 0.006, 0.3646], ["In", 0.9989, 0.7474, 0.3615], ["In", 0.262, 0.5109, 0.3643], ["In", 0.4919, 0.243, 0.3653], ["In", 0.7454, 0.9991, 0.364], ["In", 0.4921, 0.7498, 0.3659], ["In", 0.7453, 0.4936, 0.3614], ["As", 0.125, 0.125, 0.3188], ["As", 0.375, 0.375, 0.3188], ["As", 0.125, 0.625, 0.3188], ["As", 0.375, 0.875, 0.3188], ["As", 0.625, 0.125, 0.3188], ["As", 0.875, 0.375, 0.3188], ["As", 0.625, 0.625, 0.3188], ["As", 0.875, 0.875, 0.3188], ["In", 0.0, 0.0, 0.2733], ["In", 0.25, 0.25, 0.2733], ["In", 0.0, 0.5, 0.2733], ["In", 0.25, 0.75, 0.2733], ["In", 0.5, 0.0, 0.2733], ["In", 0.75, 0.25, 0.2733], ["In", 0.5, 0.5, 0.2733], ["In", 0.75, 0.75, 0.2733], ["As", 0.125, 0.375, 0.2277], ["As", 0.375, 0.125, 0.2277], ["As", 0.125, 0.875, 0.2277], ["As", 0.375, 0.625, 0.2277], ["As", 0.625, 0.375, 0.2277], ["As", 0.875, 0.125, 0.2277], ["As", 0.625, 0.875, 0.2277], ["As", 0.875, 0.625, 0.2277], ["In", 0.0, 0.25, 0.1822], ["In", 0.25, 0.0, 0.1822], ["In", 0.0, 0.75, 0.1822], ["In", 0.25, 0.5, 0.1822], ["In", 0.5, 0.25, 0.1822], ["In", 0.75, 0.0, 0.1822], ["In", 0.5, 0.75, 0.1822], ["In", 0.75, 0.5, 0.1822], ["As", 0.125, 0.125, 0.1366], ["As", 0.375, 0.375, 0.1366], ["As", 0.125, 0.625, 0.1366], ["As", 0.375, 0.875, 0.1366], ["As", 0.625, 0.125, 0.1366], ["As", 0.875, 0.375, 0.1366], ["As", 0.625, 0.625, 0.1366], ["As", 0.875, 0.875, 0.1366], ["In", 0.0052, 0.9948, 0.0939], ["In", 0.2566, 0.2441, 0.0871], ["In", 0.0051, 0.4909, 0.0903], ["In", 0.2556, 0.7437, 0.0909], ["In", 0.4896, 0.0079, 0.0891], ["In", 0.7573, 0.2452, 0.0955], ["In", 0.4994, 0.4975, 0.0916], ["In", 0.7453, 0.756, 0.0932], ["As", 0.1174, 0.3604, 0.0408], ["As", 0.3664, 0.1133, 0.0354], ["As", 0.1383, 0.8831, 0.0473], ["As", 0.3551, 0.5999, 0.0444], ["As", 0.6425, 0.3757, 0.0522], ["As", 0.8826, 0.1231, 0.0524], ["As", 0.6211, 0.8761, 0.0467], ["As", 0.8704, 0.6262, 0.0498], ["In", 0.0259, 0.1946, 0.9987], ["In", 0.2031, 0.9602, 0.9765], ["In", 1.0, 0.7559, 0.0125], ["In", 0.2069, 0.5022, 0.9914], ["In", 0.5048, 0.2622, 0.0089], ["In", 0.7318, 0.0321, 0.0093], ["In", 0.5063, 0.7199, 0.0129], ["In", 0.7531, 0.507, 0.0029], ["O", 0.0004, 0.0844, 0.6446], ["O", 0.375, 0.6979, 0.9146], ["O", 0.3765, 0.2526, 0.7525], ["O", 0.6312, 0.2741, 0.6547], ["O", 0.6582, 0.6193, 0.4751], ["O", 0.9101, 0.1668, 0.7777], ["Si", 0.1464, 0.0561, 0.7563], ["Si", 0.8889, 0.2944, 0.7902], ["Si", 0.9368, 0.9968, 0.8542], ["Si", 0.63, 0.7192, 0.5894], ["O", 0.68, 0.6497, 0.5534], ["O", 0.5251, 0.3847, 0.7109], ["O", 0.9309, 0.3344, 0.5435], ["Si", 0.4997, 0.1375, 0.543], ["Si", 0.29, 0.9558, 0.874], ["O", 0.7142, 0.1031, 0.766], ["Si", 0.901, 0.4629, 0.9125], ["O", 0.8779, 0.9004, 0.6293], ["O", 0.9549, 0.4631, 0.6952], ["Si", 0.3032, 0.6025, 0.7491], ["Si", 0.555, 0.9492, 0.5939], ["O", 0.1362, 0.6325, 0.6031], ["Ta", 0.1313, 0.1617, 0.6637], ["O", 0.0962, 0.9349, 0.76], ["Ta", 0.1128, 0.7804, 0.7512], ["O", 0.5515, 0.4751, 0.6423], ["O", 0.6733, 0.8101, 0.8429], ["Si", 0.0051, 0.6057, 0.6033], ["O", 0.5125, 0.0802, 0.737], ["O", 0.1763, 0.6357, 0.7434], ["O", 0.5742, 0.2969, 0.784], ["O", 0.1309, 0.104, 0.9674], ["O", 0.7891, 0.3093, 0.8217], ["Si", 0.3237, 0.7695, 0.692], ["O", 0.3246, 0.4729, 0.7472], ["Si", 0.8474, 0.8303, 0.7348], ["Si", 0.5413, 0.4773, 0.9603], ["O", 0.2573, 0.7244, 0.6538], ["O", 0.5248, 0.2661, 0.5493], ["O", 0.9574, 0.5769, 0.9193], ["O", 0.3544, 0.6515, 0.7906], ["O", 0.9925, 0.4826, 0.6209], ["Si", 0.2134, 0.5028, 0.8948], ["O", 0.1181, 0.746, 0.8051], ["Ta", 0.0775, 0.924, 0.5352], ["O", 0.1878, 0.8298, 0.5134], ["Ta", 0.3682, 0.1356, 0.7177], ["O", 0.922, 0.7809, 0.9522], ["O", 0.9174, 0.3627, 0.4666], ["O", 0.9001, 0.9461, 0.8959], ["O", 0.028, 0.7549, 0.8761], ["O", 0.3789, 0.1165, 0.5615], ["Si", 0.5929, 0.0558, 0.7725], ["Si", 0.742, 0.3563, 0.863], ["O", 0.6173, 0.996, 0.8767], ["O", 0.057, 0.0085, 0.4922], ["O", 0.1358, 0.4668, 0.8576], ["O", 0.5273, 0.8291, 0.9054], ["O", 0.2125, 0.0615, 0.8726], ["O", 0.1903, 0.1875, 0.6075], ["Si", 0.8495, 0.8833, 0.9344], ["Si", 0.7299, 0.5912, 0.515], ["O", 0.2715, 0.2145, 0.6853], ["O", 0.7521, 0.2541, 0.8953], ["O", 0.9641, 0.7662, 0.7378], ["O", 0.5195, 0.5158, 0.7848], ["O", 0.4835, 0.1727, 0.8788], ["O", 0.3746, 0.6628, 0.7139], ["O", 0.2049, 0.4344, 0.9357], ["O", 0.1598, 0.5196, 0.6674], ["O", 0.9329, 0.6918, 0.6306], ["Si", 0.6082, 0.3977, 0.6747], ["Ta", 0.7647, 0.2366, 0.6308], ["O", 0.8067, 0.0976, 0.6149], ["O", 0.9673, 0.601, 0.5574], ["Si", 0.8476, 0.3899, 0.7033], ["O", 0.8418, 0.6579, 0.5016], ["O", 0.5924, 0.9472, 0.6412], ["O", 0.4929, 0.6387, 0.8509], ["O", 0.9747, 0.0045, 0.5715], ["O", 0.3969, 0.3542, 0.8203], ["O", 0.4311, 0.077, 0.6674], ["O", 0.3412, 0.3476, 0.5173], ["O", 0.406, 0.9778, 0.8515], ["O", 0.3418, 0.5473, 0.6259], ["O", 0.5963, 0.5789, 0.9872], ["Si", 0.4817, 0.6317, 0.803], ["Si", 0.4673, 0.5335, 0.6109], ["O", 0.763, 0.7874, 0.7689], ["Si", 0.6532, 0.8109, 0.7949], ["O", 0.644, 0.3917, 0.9552], ["Si", 0.8348, 0.057, 0.7765], ["O", 0.846, 0.4196, 0.9555], ["O", 0.5357, 0.4356, 0.5008], ["O", 0.3295, 0.9227, 0.9196], ["O", 0.8382, 0.0062, 0.8216], ["Si", 0.1246, 0.1335, 0.8469], ["O", 0.9761, 0.8035, 0.5371], ["O", 0.2223, 0.0256, 0.6525], ["O", 0.7987, 0.4654, 0.8804], ["O", 0.1449, 0.2589, 0.8587], ["O", 0.7285, 0.4412, 0.6903], ["O", 0.3367, 0.5105, 0.8777], ["O", 0.724, 0.7397, 0.6224], ["O", 0.9773, 0.3661, 0.8932], ["O", 0.422, 0.8543, 0.6818], ["Si", 0.921, 0.0186, 0.6144], ["Ta", 0.063, 0.7012, 0.9286], ["O", 0.9942, 0.3479, 0.8125], ["O", 0.079, 0.3127, 0.6624], ["O", 0.5819, 0.0613, 0.5713], ["O", 0.8539, 0.2829, 0.6721], ["O", 0.236, 0.8301, 0.7199], ["O", 0.0848, 0.2304, 0.4974], ["O", 0.0475, 0.6574, 0.4821], ["O", 0.5621, 0.722, 0.7841], ["O", 0.809, 0.796, 0.6902], ["Si", 0.0518, 0.4412, 0.6618], ["O", 0.1936, 0.9734, 0.5703], ["Si", 0.1016, 0.8179, 0.8446], ["O", 0.5146, 0.5347, 0.9185], ["O", 0.7321, 0.8387, 0.9179], ["O", 0.0916, 0.6321, 0.9827], ["Si", 0.6404, 0.8655, 0.8851], ["O", 0.1802, 0.6271, 0.9058], ["O", 0.5222, 0.6548, 0.6049], ["O", 0.6576, 0.1745, 0.9789], ["O", 0.141, 0.1161, 0.7995], ["O", 0.2779, 0.0433, 0.7465], ["O", 0.8631, 0.9621, 0.7436], ["O", 0.0898, 0.439, 0.4993], ["O", 0.445, 0.407, 0.9807], ["Ta", 0.4521, 0.389, 0.7608], ["Si", 0.5107, 0.0561, 0.859], ["Si", 0.7988, 0.3467, 0.5405], ["O", 0.8513, 0.8788, 0.4667], ["Si", 0.8375, 0.7807, 0.6429], ["O", 0.1353, 0.8285, 0.9467], ["O", 0.0941, 0.1219, 0.7193], ["O", 0.46, 0.4604, 0.5717], ["Si", 0.4141, 0.8172, 0.9296], ["Si", 0.226, 0.6035, 0.6374], ["O", 0.5434, 0.1091, 0.8148], ["O", 0.2261, 0.852, 0.8567], ["Si", 0.4294, 0.5967, 0.8899], ["Ta", 0.516, 0.2788, 0.8346], ["O", 0.6117, 0.3776, 0.8599], ["O", 0.8837, 0.212, 0.9643], ["Ta", 0.7541, 0.2717, 0.9505], ["O", 0.7449, 0.2551, 0.5129], ["O", 0.7622, 0.4682, 0.5262], ["O", 0.4216, 0.826, 0.9766], ["O", 0.5169, 0.0957, 0.4984], ["Ta", 0.2752, 0.0644, 0.6006], ["O", 0.4205, 0.945, 0.6081], ["O", 0.6024, 0.9277, 0.7824], ["O", 0.8362, 0.9673, 0.97], ["O", 0.765, 0.331, 0.5882], ["Si", 0.0062, 0.3342, 0.5036], ["Si", 0.9651, 0.6827, 0.5195], ["O", 0.8516, 0.3552, 0.7494], ["Si", 0.0601, 0.3595, 0.8549], ["O", 0.5921, 0.8388, 0.5719], ["Si", 0.4615, 0.3769, 0.5337], ["Si", 0.4641, 0.9553, 0.656], ["O", 0.9977, 0.1133, 0.8605], ["O", 0.0326, 0.9257, 0.834]]}, "definitions": "The barrier for holes is the channel's valence edge less the insulator's, and that for electrons is the insulator's conduction edge less the channel's. By our own rule, the glass's valence edge passes over one filled level for every 20 anions, which in oxides usually puts it 0.2 to 0.7 eV under the highest, and with nitrogen can put it further. Its conduction edge passes over up to as many empty levels that are spread over fewer than ten atoms.", "run_times": ["r²SCAN and HSE06 on the channel's crystal in our DFT code (8 atoms): 52 s on 16 vCPUs (AMD EPYC).", "melt, quench and vibrations of the glass with PET-MAD, 6 runs (124 atoms): 1,035 to 2,204 s each on 4 vCPUs (AMD EPYC, Intel Xeon).", "r²SCAN relaxation of the glass in our DFT code, 6 runs (124 atoms): 179 to 843 s each on 16 vCPUs (AMD EPYC).", "levels of the glass in our DFT code, once with HSE06 and twice with dielectric-dependent PBE0, 6 runs (124 atoms): 319 to 1,192 s each on 16 vCPUs (AMD EPYC, Intel Xeon).", "melt and quench of the insulator on the channel with PET-MAD, 10 runs (255 atoms): 1,071 to 1,576 s each on 16 vCPUs (AMD EPYC).", "r²SCAN relaxation of the stack in our DFT code, 10 runs (255 atoms): 406 to 662 s each on 16 vCPUs (AMD EPYC, Intel Xeon)."]}